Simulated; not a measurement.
{"formula": "Ba4LaSn3O12", "space_group": "Im-3m", "property": "magnetic ground state among collinear orders", "method": {"name": "r²SCAN", "program": "dft", "known_error": "On oxides and halides that come out as metals without a U in our tests, it told rightly whether a magnet has a net moment or is an antiferromagnet in 25 of 44, and gave moments to 32 of 38 that have no magnetic order. Its competing phases and elements may have used any of our builds. Put on one zero, their energies agreed within 0.13 meV per atom in nine of ten, but about one magnetic run in fifty ended in another state."}, "notes": ["The moments are spins alone, and a site's is that within a sphere whose radius is about 0.4 of its atom's shortest bond.", "A label such as O1 counts that element's sites, in the structure's order.", "The values with spin–orbit coupling rest on a further run, with no atom moved and the spins started along c. All the others leave it out.", "Without a U, r²SCAN can turn an insulating oxide or halide with moments into a metal.", "r²SCAN can give a metal moments that are too large, or that the real one lacks, and can choose the wrong order."], "caution": "Some of these results are doubtful; see the notes after them.", "structure": {"cell": {"a": 8.538}, "sites": [["Ba", "8c", 0.25, 0.25, 0.25], ["La", "2a", 0, 0, 0], ["Sn", "6b", 0, 0.5, 0.5], ["O", "12d", 0.25, 0, 0.5], ["O", "12e", 0.2692, 0, 0]], "relaxed_in": "r²SCAN", "starting_structure": "a calculated one from the Alexandria database"}, "values": {"magnetic_order": "ferromagnetic", "kind_of_order_is_decided_in_this_method": false, "net_moment_μB_per_formula_unit": 1.0, "magnetisation_T": 0.037, "site_moments_μB": {"O1": 0.12, "O2": 0.05}, "spin_polarisation_at_fermi_level_percent": -96, "whole_band_gap_of_the_insulating_spin_eV": 3.96, "with_spin_orbit": {"net_spin_moment_μB_per_formula_unit": 1.0}, "without_it_on_the_same_k_points": {"net_spin_moment_μB_per_formula_unit": 1.0}, "list_of_orders": [{"order": "parallel spins", "energy_meV_per_magnetic_atom": 0}, {"order": "no moments", "energy_meV_per_magnetic_atom": 5.4}]}, "ground_state": {"method": "r²SCAN", "program": "dft", "energy_above_hull_meV_per_atom": 74}, "notes_on_the_results": {"notes": ["By their coarse meshes of k-points, the list's energies can be several meV off.", "The polarisation is averaged over about 0.1 eV, and is negative since it favours the minority spin.", "The magnetic order is undecided, since a rougher run with opposed spins, which are slight within the atomic spheres, ended near or below parallel spins and wasn't followed up. The values are for the lowest of the other states.", "No state is clearly lower than this one, of those found from seven collinear starts. The list's distances and energies, per magnetic atom, are from rougher runs with fewer k-points, on the structure relaxed from parallel spins. With the full k-points, and relaxed only where that promised a gain, the best other state lies 5.3 meV per magnetic atom higher. One rougher run, whose opposed spins are slight within the atomic spheres, ended 2.2 meV per magnetic atom above parallel spins, and isn't counted among the other states. So parallel spins may lead by less or not at all. The atoms that count as magnetic here are half of the O.", "The ground state's Fermi level lies about 0.1 eV below a gap of about 3.7 eV, with 1 hole between them for every 20 atoms. A functional without exact exchange, or a high symmetry, can spread out a carrier that the real crystal traps. It is a half-metal, with its gap in the majority spin."]}}